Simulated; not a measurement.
{"formula": "Sr3Sn2N2", "space_group": "I4/mmm", "property": "plasma frequency and Fermi velocity", "method": {"name": "r²SCAN", "program": "The DFT code and BoltzTraP2 26.3.1", "known_error": "In our tests on 28 metals, its plasma frequencies missed the measured ones by 13% in the median and were mostly too high, most of all in the magnets Fe and FeSn, at 1.7 and 2.6 times the measured."}, "notes": ["BoltzTraP2 interpolated the bands from 119 irreducible k-points. The sums over the Fermi surface are at 300 K, without spin–orbit coupling. The plasma frequency is Drude's, unscreened. All electrons are taken to have one mean free path λ, which isn't calculated. Correlations that make electrons heavier are left out."], "values": {"plasma_frequency_eV": 3.72, "rms_fermi_velocity_1e5_m_per_s": 6.26, "resistivity_times_mean_free_path_1e-16_ohm_m2": 23.5, "lowest_plasma_frequency_eV": 1.33, "highest_plasma_frequency_eV": 4.46, "resistivity_times_mean_free_path_along_best_axis_1e-16_ohm_m2": 16.7, "resistivity_times_mean_free_path_along_worst_axis_1e-16_ohm_m2": 133}, "structure": {"cell": {"a": 3.867, "c": 22.239}, "sites": [["Sr", "2a", 0, 0, 0], ["Sr", "4e", 0, 0, 0.1953], ["Sn", "4e", 0, 0, 0.4017], ["N", "4e", 0, 0, 0.3095]], "relaxed_in": "r²SCAN", "starting_structure": "a calculated one, made by putting other elements into a structure from the Materials Project or the Crystallography Open Database and relaxing it with the learned potential PET-OMat"}, "ground_state": {"method": "r²SCAN", "program": "dft", "energy_above_hull_meV_per_atom": 28, "magnetic_order": "none"}, "notes_on_the_results": {"notes": ["The plasma frequency is 4.46 eV in the ab plane and 1.33 along c, with a root mean square of 3.72. On their own k-mesh, these sums have 0.32 states per eV and atom at the Fermi level.", "The resistivity times λ is 16.7 × 10⁻¹⁶ Ω m² in the ab plane and 133 along c, with a harmonic mean of 23.5."]}, "run_times": {"this_property": ["r²SCAN single point with band energies, 2 runs (7 atoms, 256 k-points): 17 s (bands at 65 k-points) and 20 s (bands at 119 k-points) on 4 vCPUs (AMD EPYC).", "r²SCAN single point with band energies (7 atoms, 256 k-points, bands at 320 k-points): 13 s on 16 vCPUs (AMD EPYC).", "BoltzTraP2, band interpolation and Boltzmann transport, 2 runs (7 atoms, 4 bands): 5 s (119 irreducible k-points) and 6 s (65 irreducible k-points) on 4 vCPUs (AMD EPYC).", "Together these used 6.7 vCPU-minutes."]}}